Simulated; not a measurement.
{"formula": "Rb2Bi2(SeO3)3F2", "space_group": "Cm", "property": "point defect", "of": {"defect": "interstitial H"}, "method": {"name": "HSE06 supercell at one k-point, with the atoms held where r²SCAN left them after a search in PBEsol, and corrected for its size", "program": "VASP 6.6.1, with our DFT code for the band gap and the permittivities, and pydefect 0.10.1 for the correction"}, "notes": ["Charges from +1 to −1 were calculated, in a supercell of 54 atoms whose images lie 9.8 Å apart. There, at one mean-value k-point, away from Γ, VASP relaxed eleven defect structures with PBEsol, and then, with r²SCAN, the best at each charge that the defect held. A relaxation stops, often at its first step in the second functional, once it is predicted to gain under 4 meV more in the first or 8 meV in the second, and that gain is counted. One that runs out of steps may have up to 50 meV left. The size correction (after Kumagai and Oba) uses a static permittivity of 11 to 39 by axis.", "Only its likeliest places were calculated, so a lower one may have been missed. Only the nearest neighbours are listed, so longer bonds may be left out.", "In such a compound of Bi, HSE06's gap may be too wide as well as too narrow, and the levels' depths err with it.", "The remaining notes are on the crystal's structure and ground state.", "With spin–orbit coupling a gap in r²SCAN is usually too narrow, so it needn't be nearer the real one than the gap without."], "structure": {"cell": {"a": 13.189, "b": 5.971, "c": 7.719, "beta": 92.91}, "sites": [["Rb", "2a", 0, 0, 0], ["Rb", "2a", 0.4246, 0, 0.3419], ["Bi", "2a", 0.1151, 0, 0.5226], ["Bi", "2a", 0.7115, 0, 0.1821], ["Se", "2a", 0.3088, 0, 0.8973], ["Se", "2a", 0.6117, 0, 0.7498], ["Se", "2a", 0.8432, 0, 0.5623], ["O", "2a", 0.1878, 0, 0.8135], ["O", "2a", 0.5843, 0, 0.9635], ["O", "2a", 0.9415, 0, 0.4246], ["O", "4b", 0.0378, 0.2849, 0.6683], ["O", "4b", 0.2723, 0.2842, 0.4775], ["O", "4b", 0.3092, 0.2237, 0.0357], ["F", "4b", 0.0973, 0.2522, 0.2669]], "relaxed_in": "r²SCAN", "starting_structure": "a measured one from the Crystallography Open Database"}, "values": {"host_band_gap_eV": 4.53, "stable_charges": [1, -1], "transition_levels": [{"charges": "+1/-1", "above_valence_band_eV": 3.06, "below_conduction_band_eV": 1.46}]}, "ground_state": {"method": "r²SCAN", "program": "our DFT code", "energy_above_hull_meV_per_atom": 0, "magnetic_order": "none"}, "notes_on_the_results": {"notes": ["VASP then ran HSE06 on four of the defect's structures and on the perfect cell, with the atoms held. Those are the states that were stable in r²SCAN or might become so, and the hybrid hasn't tested any other charge. The valence-band top is the perfect cell's highest level, moved by r²SCAN's step from its k-point to the true top, and the gap of 4.5 eV is HSE06's by our DFT code. These values leave out spin–orbit coupling, which narrows the ground state's gap by 0.69 eV.", "As the Fermi level rises through the gap, the defect's charge goes from +1 to −1. (+1/−1) lies 3.06 eV above the valence-band top and 1.46 eV below the conduction-band bottom. It takes more than one electron at once (negative U), and there the charge 0 lies 0.66 eV higher.", "Counting from the valence-band top, the study from r²SCAN's energies, in the same gap, has (+1/−1) at 2.97 eV.", "At a charge of +1, it has 1 O at 1.04 Å, and one O atom has moved 1.2 Å towards it. At a charge of −1, it has 1 O at 1.02 Å, and one O atom has moved 1.3 Å towards it.", "In r²SCAN the lowest state at a charge of −1 came from the proton's own structure, and lies 0.19 eV below the best from the other starting structures. From +1 to that state the H stays bonded to O, and one Se–O bond lengthens from 1.74 to 2.93 Å.", "The remaining notes are on the crystal's structure and ground state.", "Without spin–orbit coupling, a wide gap in r²SCAN of an oxide of Bi is typically within about 10% of the measured edge of absorption."], "on_the_method": {"known_error": "This sort of defect wasn't checked systematically, but donors' levels deeper than 0.1 eV were 0.3 eV from measured ones on average, and anion vacancies' 0.5 eV."}}, "run_times": {"this_property": ["Our DFT code, r²SCAN single point (18 atoms, 36 k-points): 13 s on 4 vCPUs (AMD EPYC).", "Our DFT code, HSE06 single point with band energies (18 atoms, 30 k-points, bands at 3 k-points): 82 s on 16 vCPUs (AMD EPYC).", "Our DFT code, r²SCAN single point with band energies (18 atoms, 75 k-points, bands at 4 k-points): 53 s on 4 vCPUs (Intel Xeon).", "Our DFT code, r²SCAN DFPT Γ-point phonons, permittivity and Born charges with their ground state (18 atoms, 36 k-points, further k-points of its own for the field's response): 70 s on 16 vCPUs (AMD EPYC).", "pydefect, finite-size charge corrections, 15 runs: 2 to 3 s each on 4 vCPUs, summing to 34 s.", "Its runs, timed or not, include those on the perfect crystal, and the semilocal search for the defect's structures."]}}